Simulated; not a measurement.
{"formula": "V2Si4O11", "space_group": "P-1", "property": "electronic permittivity and Born charges", "method": {"name": "HSE06 perturbation theory, with the ions held, on the structure from r²SCAN+U (U = 1 eV on V), in its magnetic order", "program": "dft", "known_error": "In our tests of HSE06 on 15 magnetic insulators, beside four in which it gave no value or didn't finish, the electronic permittivity was typically 6% from the measured one, and no crystal's mean error was much over 10%, except in two compounds of Eu, whose values were 20 and 51% too high."}, "notes": ["The indices and the reflectance, at normal incidence, hold well below the gap and above the vibrations, and the polarisability is by Clausius and Mossotti's relation. A single permittivity is a mean over directions, and the single index and the reflectance follow from the mean electronic permittivity. The principal indices are listed lowest first, and the birefringence is their spread.", "Tensors have x along a and y in the plane of a and b, and a Born tensor is that of the atom at its site's listed position, with a row for each direction of the field. An element's sites are numbered in the structure's order.", "The structure's stability wasn't tested in HSE06.", "The remaining notes are on the crystal's structure and ground state.", "In our tests on oxides, the gap in r²SCAN with a U missed measured ones by 0.5 eV on average, and was about as often too wide as too narrow.", "r²SCAN+U can choose the wrong magnetic order, or give one to a crystal that really has none."], "caution": "The crystal's structure or ground state is in some doubt; see the notes after the results.", "values": {"electronic_permittivity": 3.04, "refractive_index": 1.74, "principal_refractive_indices": [1.683, 1.749, 1.799], "birefringence": 0.116, "reflectance_below_the_gap": 0.074, "electronic_polarisability_Å3_per_formula_unit": 19.0, "electronic_permittivity_tensor": [[3.06, -0.07, -0.07], [-0.07, 2.86, -0.02], [-0.07, -0.02, 3.21]], "born_charges_e": [{"site": "V1", "mean": 3.29, "tensor": [[3.64, -0.15, -0.04], [-0.4, 2.63, 0.14], [-0.1, -0.11, 3.61]]}, {"site": "V2", "mean": 3.38, "tensor": [[3.65, -0.25, -0.34], [-0.18, 2.61, -0.32], [-0.45, -0.2, 3.87]]}, {"site": "Si1", "mean": 3.34, "tensor": [[3.57, 0.11, 0.01], [0.06, 3.16, -0.09], [0.03, 0.03, 3.29]]}, {"site": "Si2", "mean": 3.75, "tensor": [[3.08, -0.11, -0.17], [0.06, 2.95, -0.24], [-0.01, -0.37, 5.21]]}, {"site": "Si3", "mean": 3.35, "tensor": [[2.91, -0.35, -0.01], [0.01, 4.31, -0.1], [0.11, 0.52, 2.84]]}, {"site": "Si4", "mean": 3.33, "tensor": [[3.52, -0.07, -0.09], [-0.15, 3.21, -0.01], [-0.02, -0.04, 3.25]]}, {"site": "O1", "mean": -1.95, "tensor": [[-1.85, -0.04, 0], [0.01, -1.89, -0.2], [0.04, -0.08, -2.11]]}, {"site": "O2", "mean": -1.73, "tensor": [[-1.74, 0.53, -0.51], [0.44, -1.49, 0.32], [-0.51, 0.34, -1.96]]}, {"site": "O3", "mean": -1.74, "tensor": [[-1.83, -0.5, 0.41], [-0.49, -2.03, 0.41], [0.3, 0.25, -1.37]]}, {"site": "O4", "mean": -1.91, "tensor": [[-2.23, 0.36, 0.24], [0.25, -1.95, -0.6], [0.24, -0.81, -1.55]]}, {"site": "O5", "mean": -1.88, "tensor": [[-1.07, 0.01, 0.17], [-0.01, -1.27, -0.43], [0.01, -0.57, -3.31]]}, {"site": "O6", "mean": -1.75, "tensor": [[-2.95, -0.06, 0.08], [-0.04, -1.14, -0.09], [0.09, -0.1, -1.15]]}, {"site": "O7", "mean": -2.15, "tensor": [[-1.1, -0.03, 0.26], [-0.05, -1.19, 0.57], [0.24, 0.74, -4.15]]}, {"site": "O8", "mean": -1.93, "tensor": [[-2.15, 0.26, 0.06], [0.22, -2.69, 0.05], [0.09, -0.2, -0.95]]}, {"site": "O9", "mean": -1.94, "tensor": [[-1.9, 0.1, -0.05], [0.11, -1.81, -0.11], [-0.07, -0.06, -2.1]]}, {"site": "O10", "mean": -1.72, "tensor": [[-1.81, -0.45, 0.49], [-0.4, -1.4, 0.32], [0.44, 0.39, -1.94]]}, {"site": "O11", "mean": -1.74, "tensor": [[-1.74, 0.63, -0.49], [0.54, -2.0, 0.38], [-0.42, 0.26, -1.48]]}]}, "structure": {"cell": {"a": 6.898, "b": 7.203, "c": 8.527, "alpha": 100.02, "beta": 102.67, "gamma": 102.69}, "sites": [["V", "2i", 0.136, 0.3758, 0.1141], ["V", "2i", 0.3656, 0.6223, 0.8873], ["Si", "2i", 0.01, 0.2116, 0.7246], ["Si", "2i", 0.2789, 0.6205, 0.4801], ["Si", "2i", 0.2723, 0.9832, 0.1073], ["Si", "2i", 0.4494, 0.2242, 0.7124], ["O", "2i", 0.073, 0.4147, 0.8741], ["O", "2i", 0.1398, 0.7713, 0.4405], ["O", "2i", 0.0883, 0.9652, 0.1978], ["O", "2i", 0.1959, 0.7972, 0.9474], ["O", "2i", 0.1736, 0.4215, 0.3369], ["O", "2i", 0.2071, 0.1626, 0.6811], ["O", "2i", 0.3003, 0.5878, 0.662], ["O", "2i", 0.3222, 0.2017, 0.0734], ["O", "2i", 0.4406, 0.581, 0.1299], ["O", "2i", 0.4999, 0.728, 0.453], ["O", "2i", 0.4732, 0.9565, 0.2311]], "relaxed_in": "r²SCAN+U (U = 1 eV on V)", "starting_structure": "a calculated one from the Alexandria database"}, "ground_state": {"method": "r²SCAN+U", "program": "dft", "energy_above_hull_meV_per_atom": 89, "magnetic_order": "antiferromagnetic", "kind_of_order_is_decided_in_this_method": false}, "notes_on_the_results": {"notes": ["The remaining notes are on the crystal's structure and ground state.", "The magnetic order is undecided, since the lowest states are too close to rank with confidence.", "The gap depends on the order: in r²SCAN+U and on the same k-points, another state, with a net moment of 4.0 μB per formula unit, has a gap that is 0.16 eV narrower."]}, "run_times": {"this_property": ["HSE06 single point (34 atoms, 12 k-points, spin-polarised): 15 min on 16 vCPUs (Intel Xeon).", "HSE06 DFPT permittivity and Born charges with their ground state (34 atoms, 12 k-points, further k-points of its own for the field's response, spin-polarised): 9.6 min on 32 vCPUs (Intel Xeon).", "Together these used 9.2 vCPU-hours."]}}